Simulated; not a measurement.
{"formula": "RuPt4", "space_group": "R-3m", "property": "magnetic ground state among collinear orders", "method": {"name": "r²SCAN", "program": "dft", "known_error": "On metals with no moment on V to Ni or in an f shell in our tests, it told rightly whether a magnet has a net moment or is an antiferromagnet in 4 of 7, gave moments to 7 of 18 that have no magnetic order, and made weak magnets' moments several times too large. Its competing phases and elements may have used any of our builds. Put on one zero, their energies agreed within 0.13 meV per atom in nine of ten, but about one magnetic run in fifty ended in another state."}, "notes": ["The values leave out spin–orbit coupling."], "values": {"magnetic_order": "none", "kind_of_order_is_decided_in_this_method": true, "net_moment_μB_per_formula_unit": 0.0}, "structure": {"cell": {"a": 2.762, "c": 33.903}, "sites": [["Ru", "3a", 0, 0, 0], ["Pt", "6c", 0, 0, 0.2011], ["Pt", "6c", 0, 0, 0.397]], "relaxed_in": "r²SCAN", "starting_structure": "a calculated one from the Alexandria database"}, "ground_state": {"method": "r²SCAN", "program": "dft", "energy_above_hull_meV_per_atom": 20}, "notes_on_the_results": {"notes": ["No lower state came from starting with parallel or opposed spins."]}}